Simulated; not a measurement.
{"formula": "BaHfSi3O9", "space_group": "P-6c2", "property": "quasiparticle band gap", "method": {"name": "G₀W₀ from r²SCAN, without phonons or spin–orbit coupling, but for the values that name the coupling", "program": "dft", "known_error": "In our tests on 47 oxides of early transition metals, G₀W₀ from r²SCAN was nearly always too wide: by 0.3 eV on average against ten band gaps, and by 1.2 against 37 edges of absorption. With Ti, V or Cr that is probably partly because our basis is incomplete."}, "notes": ["For the gap with spin–orbit coupling, each band edge is moved as the coupling moves it in r²SCAN.", "Excitons absorb light below this gap: by some tens of meV in a covalent semiconductor, by up to several tenths of an eV in an oxide, and by 1 to 4 eV where molecular ions or separate groups, such as NO₂⁻ or VO₄³⁻, hold them.", "The DFT code gives the quasiparticle levels, and our own scripts extrapolate them in plane waves and k-points and interpolate them onto a denser mesh of k-points."], "caution": "Some of these results are doubtful; see the notes after them.", "structure": {"cell": {"a": 6.772, "c": 10.021}, "sites": [["Ba", "2a", 0, 0, 0], ["Hf", "2c", "1/3", "2/3", 0], ["Si", "6k", 0.4443, 0.0529, 0.25], ["O", "6k", 0.4202, 0.2827, 0.25], ["O", "12l", 0.0869, 0.4081, 0.1165]], "relaxed_in": "r²SCAN", "starting_structure": "a calculated one from the Materials Project"}, "values": {"band_gap_eV": 7.65, "gap_type": "indirect", "valence_top_at": "K", "conduction_bottom_at": "Γ", "least_direct_gap_eV": 7.87, "least_direct_gap_at": "Γ", "numerical_error_eV": 0.11, "quasiparticle_weight_at_valence_top": 0.8, "quasiparticle_weight_at_conduction_bottom": 0.87, "gap_between_the_same_states_in_r²SCAN_eV": 5.34, "gap_between_the_same_states_with_bare_exchange_eV": 14.6, "band_gap_with_spin_orbit_eV": 7.65, "least_direct_gap_with_spin_orbit_eV": 7.86}, "ground_state": {"method": "r²SCAN", "program": "dft", "energy_above_hull_meV_per_atom": 0, "band_gap_eV": 5.34, "band_gap_with_spin_orbit_eV": 5.34, "magnetic_order": "none"}, "notes_on_the_results": {"notes": ["Those differ slightly, which adds to the error of any difference between the runs, and can by itself fail a check.", "On 18 k-points, with the screening and the empty bands cut off at 100 eV, G₀W₀'s gap is an unconverged 6.97 eV. Extrapolating the mesh, from 8 and 18 points, changes that by 0.00 eV. Extrapolating the basis, by runs with harder PAW files and cutoffs of up to 260 eV on a coarser mesh, and by a remainder that is fitted to higher cutoffs in small cells, changes it by +0.68 eV. The numerical error is about ±0.11 eV, mostly from the basis.", "Leaving out phonons usually makes so wide a gap wider than the real one, but G₀W₀ itself can fall short here, and the two errors then partly cancel: against measured gaps with the phonons' narrowing removed, G₀W₀ from r²SCAN was 0.3 eV too narrow in MgO and 0.9 in LiF.", "Spin–orbit coupling changes r²SCAN's gap by under 0.02 eV."]}, "run_times": {"this_property": ["G₀W₀@r²SCAN quasiparticle energies with their ground state, 2 runs (28 atoms, 1,006 bands, 100 eV screening cutoff): 36 s (4 k-points) and 66 s (2×2×2 k-mesh) on 4 vCPUs (AMD EPYC).", "G₀W₀@r²SCAN quasiparticle energies with their ground state (28 atoms, 18 k-points, 1,006 bands, 100 eV screening cutoff): 62 s on 16 vCPUs (AMD EPYC).", "G₀W₀@r²SCAN quasiparticle energies with their ground state, 2 runs (28 atoms, 4 k-points): 1.9 min (1,074 bands, 105 eV screening cutoff) and 5.6 min (2,018 bands, 165 eV screening cutoff) on 16 vCPUs (AMD EPYC).", "G₀W₀@r²SCAN quasiparticle energies with their ground state (28 atoms, 4 k-points, 3,891 bands, 260 eV screening cutoff): 6.6 min on 60 vCPUs (AMD EPYC).", "r²SCAN single point with band energies (28 atoms, 48 k-points, bands at 3 k-points): 21 s on 4 vCPUs (Intel Xeon).", "r²SCAN+SOC single point with band energies (28 atoms, 48 k-points, with a search for the band edges over many further k-points): 35 s on 16 vCPUs (AMD EPYC).", "Together these used 9.2 vCPU-hours."]}}